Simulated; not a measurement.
{"title": "The residual resistivity of Ta (bcc) with Sn on sites of Ta, 3.0 for each 100 of all its sites", "composition, at.%": {"Ta": 97.0, "Sn": 3.0}, "the perfect crystal": "Ta (bcc), Im-3m (229)", "series": ["The residual resistivity of Ta (bcc) with Sn on sites of Ta", "The residual resistivity of Ta (bcc) with defects, about 3 for each 100 of all the crystal's sites", "The residual resistivity of metals with Sn on sites of the host, about 3 for each 100 of all the crystal's sites"], "method": "The Kubo–Greenwood formula, summed by our own script on the levels and velocities of plane-wave PAW DFT in VASP 6.6.1, in r²SCAN, PBEsol and LDA, all on structures that PBEsol relaxed at 400 eV on 2×2×2 k-points. Each method has one self-consistent run on each cell, on 8 other inequivalent k-points, at 400 eV, with a Gaussian smearing of 0.1 eV and the PBE PAW datasets Sn and Ta. The runs have no spin, and no moments were tried. A periodic cell conducts perfectly by itself, so each one's conductivity, as a mean over directions, was summed with an added scattering rate η of 0.1 to 0.5 eV (a Lorentzian's half width), and fitted to 1/(ρ + aη) + cη. The result is the cells' mean ρ, and the extrapolation is our own. The atoms are at rest, so it leaves out phonons, as well as grain boundaries, surfaces, spin–orbit coupling and localisation beyond the cell.", "structures found by": "Three supercells of different shapes each had 200 Ta sites. In each, 6 random Ta atoms were replaced by Sn. Each cell was shaken and relaxed on the learned potential PET-MAD, and PBEsol then relaxed its atoms and its cell. The disorder is frozen in, and wasn't annealed. We didn't calculate whether the crystal would hold so much, or would hold it in this form, so a real film may instead have other defects, clusters or a second phase.", "our tests": "We compared about 680 of our results with about 3 defects for each 100 sites, in PBEsol, with the dilute limit by another method and program, which they needn't match exactly. In hosts with ample carriers, about 530 defects with no spin gave a median of 0.99 times that limit, with four fifths between 0.78 and 1.22 times, and all between 0.3 and 2.5. Another 70 weak scatterers, whose limit is under 5 µΩ·cm, gave 0.8 to 2.3 times, and 34 that were run with spin 0.2 to 1.9. In semimetals and other hosts with few carriers, 46 gave 0.1 to 3.3 times. That leaves out the cases that we call unresolved and ten whose guests lay in another place, and no larger amount was compared. The functionals share these errors, so their spread is no bound on them.", "lab check": "This method narrowly passed its lab check on crystals. r²SCAN (or PBEsol, for three with moments) was off by a factor of 1.32 on average, where our limit for passing is 1.35, against the measured residual resistivities of 21 crystals with 2 to 26% of vacancies or solutes. It gave 0.6 to 1.3 times the measured value, but 3.5 times for one nitride whose perfect crystal is unstable. It put in the right order all ten pairs that differ only in amount, and whose measured values differ by over 20%. None had interstitials or exchanged atoms, and none was of NiAl, TiN, Ru, Mo, Rh or Ir.", "results": {"r²SCAN": {"the residual resistivity, in µΩ·cm": 20.5, "the same from each cell alone, µΩ·cm": [21.1, 22.3, 18.3], "the same from η of 0.2 to 0.6 eV, µΩ·cm": 21.1, "the same for the perfect crystal, which should give zero, µΩ·cm": 0.0, "states at the Fermi level, per eV and atom": 1.1, "the perfect crystal's states there": 1.2}, "PBEsol": {"the residual resistivity, in µΩ·cm": 19.9, "the same from each cell alone, µΩ·cm": [21.1, 21.1, 17.4], "the same from η of 0.2 to 0.6 eV, µΩ·cm": 20.4, "the same for the perfect crystal, which should give zero, µΩ·cm": 0.0, "states at the Fermi level, per eV and atom": 1.2, "the perfect crystal's states there": 1.3}, "LDA": {"the residual resistivity, in µΩ·cm": 19.7, "the same from each cell alone, µΩ·cm": [21.2, 20.8, 17.1], "the same from η of 0.2 to 0.6 eV, µΩ·cm": 20.2, "the same for the perfect crystal, which should give zero, µΩ·cm": 0.0, "states at the Fermi level, per eV and atom": 1.2, "the perfect crystal's states there": 1.3}}, "the methods' range, as % of their mean": 4, "the resistivity over the number of defects for each 100 of all the sites, µΩ·cm": {"r²SCAN": 6.8, "PBEsol": 6.6, "LDA": 6.6}, "each element's rough share of the states at the Fermi level within the atoms' spheres, in r²SCAN, %": {"Ta": 99, "Sn": 1}, "the relaxed cells, in PBEsol": {"density, g/cm³": 16.9, "the perfect crystal's density, g/cm³": 17.1, "swelling over the perfect crystal with as many sites, % by volume (unsure by 0.5 points or more)": 0.6, "the largest principal strain of any cell against the perfect crystal, at equal volumes, % (unsure by up to 2 points)": 0.2, "rms move of the atoms from their sites, Å": 0.05, "shortest and typical distance from an atom of the first element to the nearest of the second, Å": {"Sn–Sn": [3.1, 4.77], "Sn–Ta": [2.85, 2.89], "Ta–Ta": [2.72, 2.81]}}, "the first cell": {"vectors, Å": [[-3.279, -6.556, -13.112], [3.268, -13.114, 6.56], [-14.763, -1.652, 4.925]], "atoms, Å": [["Sn", -8.21, -11.47, -4.92], ["Sn", -9.85, -16.41, 0.02], ["Sn", -4.93, -11.47, 1.64], ["Sn", -13.13, -6.57, 3.27], ["Sn", -9.93, -3.37, 3.37], ["Sn", -8.12, -1.57, 1.57], ["Ta", -9.88, -19.64, -3.24], ["Ta", -8.2, -18.04, -4.9], ["Ta", -6.58, -16.39, -6.55], ["Ta", -6.51, -19.64, -3.24], ["Ta", -4.91, -18.02, -4.92], ["Ta", -3.27, -16.39, -6.54], ["Ta", -1.65, -14.76, -8.19], ["Ta", -1.64, -18.04, -4.92], ["Ta", -14.78, -14.77, -4.9], ["Ta", -13.12, -13.14, -6.52], ["Ta", -14.76, -18.05, -1.63], ["Ta", -13.14, -16.41, -3.28], ["Ta", -11.48, -14.78, -4.9], ["Ta", -9.88, -13.19, -6.58], ["Ta", -8.21, -11.49, -8.18], ["Ta", -6.57, -9.84, -9.82], ["Ta", -4.93, -8.19, -11.45], ["Ta", -13.16, -19.67, 0.03], ["Ta", -11.55, -18.09, -1.67], ["Ta", -9.84, -16.4, -3.29], ["Ta", -8.21, -14.76, -4.9], ["Ta", -6.53, -13.17, -6.6], ["Ta", -4.93, -11.48, -8.2], ["Ta", -3.29, -9.84, -9.83], ["Ta", -8.16, -18.09, -1.68], ["Ta", -6.57, -16.4, -3.29], ["Ta", -4.92, -14.77, -4.91], ["Ta", -3.29, -13.11, -6.55], ["Ta", -1.64, -11.47, -8.17], ["Ta", -4.91, -18.01, -1.61], ["Ta", -3.28, -16.39, -3.28], ["Ta", -1.66, -14.74, -4.91], ["Ta", -0.01, -16.39, -3.28], ["Ta", -16.42, -9.84, -6.53], ["Ta", -14.8, -8.15, -8.14], ["Ta", -14.78, -11.48, -4.91], ["Ta", -13.11, -9.84, -6.52], ["Ta", -11.47, -8.15, -8.18], ["Ta", -14.76, -14.77, -1.62], ["Ta", -13.15, -13.11, -3.28], ["Ta", -11.49, -11.48, -4.92], ["Ta", -9.9, -9.79, -6.61], ["Ta", -8.21, -8.2, -8.19], ["Ta", -6.57, -6.56, -9.84], ["Ta", -13.13, -16.4, 0.01], ["Ta", -11.55, -14.74, -1.66], ["Ta", -9.9, -13.17, -3.23], ["Ta", -6.52, -9.79, -6.6], ["Ta", -4.91, -8.18, -8.21], ["Ta", -3.29, -6.56, -9.83], ["Ta", -11.54, -18.09, 1.7], ["Ta", -8.18, -14.74, -1.7], ["Ta", -6.5, -13.14, -3.24], ["Ta", -4.92, -11.48, -4.92], ["Ta", -3.29, -9.84, -6.54], ["Ta", -16.4, -9.85, -3.26], ["Ta", -8.16, -18.09, 1.71], ["Ta", -6.57, -16.39, 0.02], ["Ta", -4.92, -14.78, -1.62], ["Ta", -3.29, -13.11, -3.26], ["Ta", -1.63, -11.48, -4.91], ["Ta", -3.28, -16.39, 0.01], ["Ta", -1.64, -14.77, -1.65], ["Ta", 0.0, -13.11, -3.28], ["Ta", -0.01, -16.39, 0.01], ["Ta", -14.77, -8.2, -4.91], ["Ta", -13.12, -6.57, -6.55], ["Ta", -14.77, -11.49, -1.63], ["Ta", -13.12, -9.85, -3.26], ["Ta", -11.5, -8.2, -4.92], ["Ta", -9.83, -6.56, -6.54], ["Ta", -13.13, -13.12, 0.01], ["Ta", -11.49, -11.49, -1.63], ["Ta", -9.91, -9.8, -3.23], ["Ta", -8.2, -8.2, -4.91], ["Ta", -6.57, -6.57, -6.55], ["Ta", -4.93, -4.92, -8.19], ["Ta", -13.13, -16.4, 3.29], ["Ta", -11.54, -14.71, 1.7], ["Ta", -9.84, -13.11, 0.0], ["Ta", -8.21, -11.49, -1.63], ["Ta", -6.51, -9.8, -3.21], ["Ta", -4.92, -8.19, -4.92], ["Ta", -3.28, -6.55, -6.56], ["Ta", -9.86, -16.4, 3.28], ["Ta", -8.15, -14.71, 1.69], ["Ta", -6.63, -13.16, -0.05], ["Ta", -4.92, -11.48, -1.63], ["Ta", -3.3, -9.85, -3.27], ["Ta", -1.67, -8.22, -4.93], ["Ta", -6.56, -16.39, 3.29], ["Ta", -4.94, -14.77, 1.63], ["Ta", -3.24, -13.16, -0.04], ["Ta", -1.64, -11.48, -1.64], ["Ta", -14.77, -11.48, 1.65], ["Ta", -1.64, -14.76, 1.65], ["Ta", -0.01, -13.11, 0.01], ["Ta", 1.61, -14.73, 1.62], ["Ta", -16.42, -6.59, -3.25], ["Ta", -14.75, -8.21, -1.63], ["Ta", -13.12, -6.57, -3.29], ["Ta", -13.13, -9.85, 0.01], ["Ta", -11.5, -8.19, -1.6], ["Ta", -9.82, -6.59, -3.26], ["Ta", -8.21, -4.92, -4.92], ["Ta", -13.15, -13.12, 3.3], ["Ta", -11.5, -11.48, 1.64], ["Ta", -9.82, -9.85, -0.01], ["Ta", -8.22, -8.18, -1.65], ["Ta", -6.57, -6.56, -3.29], ["Ta", -4.92, -4.92, -4.91], ["Ta", -11.49, -14.76, 4.91], ["Ta", -9.84, -13.12, 3.28], ["Ta", -8.22, -11.48, 1.65], ["Ta", -6.62, -9.79, -0.05], ["Ta", -4.91, -8.18, -1.62], ["Ta", -3.28, -6.55, -3.28], ["Ta", -1.64, -4.91, -4.92], ["Ta", -9.85, -16.39, 6.57], ["Ta", -8.23, -14.78, 4.94], ["Ta", -6.6, -13.15, 3.35], ["Ta", -3.24, -9.79, -0.05], ["Ta", -1.63, -8.19, -1.65], ["Ta", -4.92, -14.76, 4.92], ["Ta", -3.25, -13.17, 3.34], ["Ta", -1.64, -11.48, 1.64], ["Ta", 0.0, -9.83, 0.0], ["Ta", -1.62, -14.77, 4.93], ["Ta", -0.01, -13.12, 3.27], ["Ta", -13.11, -13.13, 6.57], ["Ta", -14.76, -4.92, -1.63], ["Ta", -14.82, -8.26, 1.6], ["Ta", -13.14, -6.59, -0.01], ["Ta", -11.5, -4.93, -1.65], ["Ta", -13.13, -9.85, 3.28], ["Ta", -11.43, -8.25, 1.6], ["Ta", -9.84, -6.55, 0.0], ["Ta", -8.2, -4.92, -1.63], ["Ta", -6.56, -3.28, -3.27], ["Ta", -11.5, -11.48, 4.92], ["Ta", -9.85, -9.86, 3.28], ["Ta", -8.22, -8.19, 1.65], ["Ta", -6.55, -6.57, 0.0], ["Ta", -4.92, -4.94, -1.66], ["Ta", -3.27, -3.28, -3.28], ["Ta", -11.48, -14.78, 8.21], ["Ta", -9.86, -13.1, 6.55], ["Ta", -8.24, -11.46, 4.91], ["Ta", -6.62, -9.79, 3.33], ["Ta", -4.94, -8.2, 1.64], ["Ta", -3.28, -6.56, 0.01], ["Ta", -1.65, -4.92, -1.63], ["Ta", -8.25, -14.74, 8.17], ["Ta", -6.63, -13.07, 6.51], ["Ta", -4.93, -11.47, 4.92], ["Ta", -3.25, -9.78, 3.32], ["Ta", -1.66, -8.21, 1.66], ["Ta", -0.06, -6.61, 0.05], ["Ta", -3.21, -13.03, 6.46], ["Ta", -1.62, -11.45, 4.9], ["Ta", -0.01, -9.84, 3.28], ["Ta", 0.0, -13.11, 6.56], ["Ta", 1.64, -11.48, 4.92], ["Ta", -14.81, -4.88, 1.6], ["Ta", -11.48, -4.91, 1.51], ["Ta", -9.85, -3.29, -0.04], ["Ta", -13.13, -9.86, 6.57], ["Ta", -11.45, -8.25, 4.97], ["Ta", -9.88, -6.55, 3.29], ["Ta", -8.18, -4.96, 1.62], ["Ta", -6.52, -3.35, -0.03], ["Ta", -11.49, -11.49, 8.21], ["Ta", -9.84, -9.87, 6.59], ["Ta", -8.25, -8.2, 4.92], ["Ta", -6.55, -6.56, 3.29], ["Ta", -4.93, -4.91, 1.64], ["Ta", -3.28, -3.28, 0.0], ["Ta", -1.65, -1.64, -1.64], ["Ta", -9.87, -13.13, 9.83], ["Ta", -8.21, -11.49, 8.21], ["Ta", -6.57, -9.85, 6.55], ["Ta", -4.94, -8.21, 4.92], ["Ta", -3.3, -6.56, 3.29], ["Ta", -1.65, -4.92, 1.65], ["Ta", -0.05, -3.24, 0.05], ["Ta", -1.61, -8.2, 4.92], ["Ta", 0.0, -6.55, 3.27], ["Ta", -13.11, -3.31, 3.3], ["Ta", -13.16, -6.6, 6.6], ["Ta", -11.53, -4.97, 5.1], ["Ta", -8.16, -4.97, 4.96], ["Ta", -6.52, -3.32, 3.32], ["Ta", -4.91, -1.64, 1.63], ["Ta", -14.75, -1.67, 4.92]]}, "run_times": ["relaxations with the learned potential PET-MAD, and not DFT, 4 runs (200 atoms): 22 to 104 s each on 4 vCPUs (AMD EPYC, Intel Xeon).", "PBEsol relaxation, in VASP, 6 runs (200 atoms): 259 to 2,645 s each on 32 vCPUs (AMD EPYC).", "r²SCAN single point with optical matrix elements, in VASP, 6 runs (200 atoms): 2,456 to 5,514 s each on 32 vCPUs (AMD EPYC, Intel Xeon).", "PBEsol single point with optical matrix elements, in VASP, 6 runs (200 atoms): 925 to 5,527 s each on 32 vCPUs (AMD EPYC, Intel Xeon).", "LDA single point with optical matrix elements, in VASP, 6 runs (200 atoms): 1,363 to 2,162 s each on 32 vCPUs (AMD EPYC, Intel Xeon)."]}